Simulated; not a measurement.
{"formula": "Sc5Ni2Bi", "space_group": "I4/mcm", "property": "magnetic moments under pressure", "method": {"name": "r²SCAN, from cells of slightly less and more volume with the shape and atoms relaxed, at 0 K", "program": "dft", "known_error": "In our tests of r²SCAN on three strongly magnetic metals, the net moment's fall with pressure was within 12% of the measured one in two of them, but three times too small in YFe₂, and in 29 crystals whose d ln m/d ln V was 1 or more, another meta-GGA found no magnetic order in half, and typically differed by a factor of two in the rest."}, "notes": ["The values leave out spin–orbit coupling."], "caution": "Some of these results are doubtful; see the notes after them.", "structure": {"cell": {"a": 7.211, "c": 12.736}, "sites": [["Sc", "4c", 0, 0, 0], ["Sc", "16l", 0.1583, 0.6583, 0.1285], ["Ni", "8h", 0.3697, 0.8697, 0], ["Bi", "4a", 0, 0, 0.25]], "relaxed_in": "r²SCAN", "starting_structure": "a calculated one, made by putting other elements into a structure from the Materials Project or the Crystallography Open Database and relaxing it with the learned potential PET-OMat"}, "values": {"log_moment_slope_with_log_volume": null, "hydrostatic_bulk_modulus_GPa": 61.2}, "ground_state": {"method": "r²SCAN", "program": "dft", "energy_above_hull_meV_per_atom": 18, "magnetic_order": "ferromagnetic", "kind_of_order_is_decided_in_this_method": false}, "notes_on_the_results": {"notes": ["With 2% less and more volume (steps of 0.02 in ln V), and the shape and atoms relaxed, in the same magnetic order, the pressure changes by +1.24 and −1.20 GPa, which is a bulk modulus of 61.2 GPa. Each 1% of volume changes a by 0.20% and c by 0.60%.", "The integral of the spin density's size, which is 0.28 μB per atom, changes by −12.32% when squeezed and by +7.22% when stretched. Those make no single slope, as where the spin state changes. The squeezed side alone gives a d ln m/d ln V of 6.16 and the stretched side 3.61, and neither counts as a result.", "Its elastic constants give a hydrostatic bulk modulus of 51.6 GPa instead, so the modulus and any slopes are rough.", "The remaining notes are on the crystal's structure and ground state.", "The magnetic order is undecided, since the lowest states are too close to rank with confidence. DFT often gives a metal weak moments that the real one lacks, so this one's may not be real."]}, "run_times": {"this_property": ["r²SCAN relaxation in a fixed cell, 7 runs (16 atoms, 256 k-points, spin-polarised): from 43 s to 2.1 min (both of those: 4 steps) on 16 vCPUs, summing to 8.1 min."]}}